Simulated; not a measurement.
{"formula": "CsLuTe2", "space_group": "P6_3/mmc", "property": "refractive index and optical absorption", "method": {"name": "r²SCAN with spin–orbit coupling, by independent particles, with the shift that would give HSE06's gap without the coupling, and without excitons, local fields or phonons", "program": "dft", "known_error": "In our tests it missed 15 measured gaps of compounds of Tl, Pb or Bi by 0.4 eV on average, mostly too low, and eight refractive indices were 4% too high."}, "notes": ["Each transition is smeared by 0.1 eV, which limits how well an onset is placed.", "The onsets share the error of HSE06's gap. In our tests on 150 semiconductors to which it gave 1 to 4 eV, HSE06 missed the measured gap by 0.3 eV on average, and was up to about 1 eV too narrow in ionic ones.", "The remaining notes are on the crystal's structure and ground state.", "The gap in r²SCAN+rVV10 is typically 20 to 30% too narrow, by our tests.", "With spin–orbit coupling a gap in r²SCAN+rVV10 is usually too narrow, so it needn't be nearer the real one than the gap without."], "structure": {"cell": {"a": 4.42, "c": 17.657}, "sites": [["Cs", "2c", "1/3", "2/3", 0.25], ["Lu", "2a", 0, 0, 0], ["Te", "4f", "1/3", "2/3", 0.5942]], "relaxed_in": "r²SCAN+rVV10", "starting_structure": "a calculated one from the Alexandria database"}, "values": {"refractive_index_at_long_wavelengths": 2.49, "electronic_permittivity": 6.22, "refractive_index_at_589_nm": 2.78, "refractive_index_at_589_nm_by_polarisation": {"across c": 2.84, "along c": 2.66}, "birefringence_at_long_wavelengths": 0.095, "birefringence_at_589_nm": 0.179, "abbe_number": null, "onset_of_direct_absorption_at_1_per_μm_eV": 2.64, "onset_above_band_gap_eV": 0.96, "onset_of_direct_absorption_at_10_per_μm_eV": 2.82, "direct_absorption_at_589_nm_per_μm": 0, "efficiency_of_an_ideal_solar_cell_0.5_μm_thick_by_direct_absorption_percent": 6.3}, "ground_state": {"method": "r²SCAN+rVV10", "program": "dft", "energy_above_hull_meV_per_atom": 0, "magnetic_order": "none"}, "notes_on_the_results": {"notes": ["Every transition is moved up by 0.35 eV, which without the coupling would make the least direct gap 2.68 eV, as in HSE06. The coupling narrows r²SCAN's least direct gap by 0.31 eV, to 2.02 eV, which the shift makes 2.37 eV. It narrows r²SCAN's band gap by 0.30 eV, and the same change turns the 1.98 eV in HSE06 into 1.68 eV.", "Some polarisation reaches 1 per μm at 2.57 eV, and at 2.68 eV all of them do, a spread of 0.10 eV. By axis, it is first reached at 2.68 eV across c and 2.57 eV along c.", "Up to 9 eV, the mean ε₂, smoothed by 0.1 eV, has peaks of 7.5 at 3.3 eV and 8.4 at 6.5 eV.", "The mean index rises by 0.3862 from 656 to 486 nm, for an Abbe number of 4.6, which doesn't count, since the crystal absorbs at or near those wavelengths.", "Sunlight (AM1.5G) offers 23.1 mA/cm² above the band gap of 1.68 eV, of which a film 500 nm thick on a mirror, with no reflection at its front, absorbs 5.1 by direct transitions. With only the radiative loss of a perfect absorber with that gap, a film's efficiency would be 6.3%. With so indirect a gap a real film also absorbs with a phonon's help, as silicon does, and could be far more efficient.", "Without the coupling, by the same functional and shift, absorption would reach 1 per μm at 2.90 eV, which is 0.92 eV above its band gap of 1.98 eV; the index at 589 nm would be 2.74; a film's efficiency would be 4.0%."]}, "run_times": {"this_property": ["r²SCAN single point, 2 runs (8 atoms): 12 s (50 k-points) and 17 s (243 k-points) on 4 vCPUs (Intel Xeon).", "r²SCAN single point with band energies, 2 runs (8 atoms, 50 k-points): 12 s (bands at 8 k-points) and 25 s (bands at 47 k-points) on 4 vCPUs (Intel Xeon).", "HSE06 single point with band energies (8 atoms, 50 k-points, bands at 2 k-points): 35 s on 16 vCPUs (Intel Xeon).", "r²SCAN+SOC single point with band energies (8 atoms, 50 k-points, with a search for the band edges over many further k-points): 9 s on 16 vCPUs (Intel Xeon).", "r²SCAN+SOC single point with independent-particle optics (8 atoms, 72 k-points, 9,000-point k-mesh for the optics, 254 bands): 19 min on 16 vCPUs (Intel Xeon).", "r²SCAN single point with independent-particle optics (8 atoms, 72 k-points, 9,000-point k-mesh for the optics, 127 bands): 92 s on 16 vCPUs (Intel Xeon).", "r²SCAN single point with independent-particle optics (8 atoms, 98 k-points, 127 bands, k·p interpolation between the k-points): 96 s on 4 vCPUs (Intel Xeon).", "Together these used 5.9 vCPU-hours."]}}